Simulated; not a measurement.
{"formula": "La6GaAl2", "space_group": "Immm", "property": "plasma frequency and Fermi velocity", "method": {"name": "r²SCAN", "program": "The DFT code and BoltzTraP2 26.3.1", "known_error": "In our tests on 28 metals, its plasma frequencies missed the measured ones by 13% in the median and were mostly too high, most of all in the magnets Fe and FeSn, at 1.7 and 2.6 times the measured."}, "notes": ["BoltzTraP2 interpolated the bands from 1166 irreducible k-points. The sums over the Fermi surface are at 300 K, without spin–orbit coupling. The plasma frequency is Drude's, unscreened. All electrons are taken to have one mean free path λ, which isn't calculated. Correlations that make electrons heavier are left out."], "structure": {"cell": {"a": 10.362, "b": 10.339, "c": 10.774}, "sites": [["La", "8l", 0, 0.2828, 0.3288], ["La", "8m", 0.196, 0, 0.2541], ["La", "8n", 0.1728, 0.2622, 0], ["Ga", "2a", 0, 0, 0], ["Ga", "2c", 0.5, 0.5, 0], ["Al", "4e", 0.3649, 0, 0], ["Al", "4j", 0.5, 0, 0.3782]], "relaxed_in": "r²SCAN", "starting_structure": "a calculated one from the Alexandria database"}, "values": {"plasma_frequency_eV": 1.65, "rms_fermi_velocity_1e5_m_per_s": 1.7, "resistivity_times_mean_free_path_1e-16_ohm_m2": 33.7, "lowest_plasma_frequency_eV": 1.42, "highest_plasma_frequency_eV": 1.78, "resistivity_times_mean_free_path_along_best_axis_1e-16_ohm_m2": 30.3, "resistivity_times_mean_free_path_along_worst_axis_1e-16_ohm_m2": 40.7}, "ground_state": {"method": "r²SCAN", "program": "dft", "energy_above_hull_meV_per_atom": 85, "magnetic_order": "none"}, "notes_on_the_results": {"notes": ["The plasma frequency is 1.78 eV along a, 1.73 along c and 1.42 along b, with a root mean square of 1.65. On their own k-mesh, these sums have 1.16 states per eV and atom at the Fermi level.", "The resistivity times λ is 30.3 × 10⁻¹⁶ Ω m² along a, 31.7 along c and 40.7 along b, with a harmonic mean of 33.7."]}, "run_times": {"this_property": ["r²SCAN single point with band energies, 10 runs (18 atoms, 96 k-points): from 14 s (bands at 27 k-points) to 2.7 min (bands at 583 k-points) on 16 vCPUs, summing to 11 min.", "BoltzTraP2, band interpolation and Boltzmann transport, 5 runs (18 atoms, 14 bands): from 3 s (27 irreducible k-points) to 12 s (1,166 irreducible k-points) on 4 vCPUs (AMD EPYC), summing to 24 s.", "Together these used 2.8 vCPU-hours."]}}